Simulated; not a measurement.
{"formula": "Li6MgO4", "space_group": "P4_2/nmc", "property": "band gap", "method": {"name": "HSE06, without phonons or spin–orbit coupling, but for the values that name the coupling", "program": "dft", "known_error": "In our tests on four oxides of alkali or alkaline-earth metals to which it gave over 4 eV, HSE06 was 1.0 to 1.7 eV narrower than the measured band gap."}, "notes": ["In hindsight, the tests on four oxides probably overstate HSE06's error by about a fifth, since for Li₂O and CaO they set its indirect gap against a measured one that is probably direct. With its direct gaps for those two, HSE06 is about 0.8 to 1.35 eV too narrow."], "values": {"band_gap_eV": 6.32, "gap_type": "direct", "valence_top_at": "Γ", "conduction_bottom_at": "Γ", "least_direct_gap_eV": 6.32, "band_gap_with_spin_orbit_eV": 6.31}, "structure": {"origin_choice": 2, "cell": {"a": 6.508, "c": 4.613}, "sites": [["Li", "4d", 0.25, 0.25, 0.204], ["Li", "8f", 0.5329, 0.4671, 0.25], ["Mg", "2a", 0.75, 0.25, 0.75], ["O", "8g", 0.25, 0.0106, 0.465]], "relaxed_in": "r²SCAN", "starting_structure": "a calculated one from the Alexandria database"}, "ground_state": {"method": "r²SCAN", "program": "dft", "energy_above_hull_meV_per_atom": 19, "band_gap_eV": 5.36, "magnetic_order": "none"}, "notes_on_the_results": {"notes": ["The gap with spin–orbit coupling is HSE06's, less the 0.01 eV that the coupling takes from the gap in r²SCAN on this structure."]}, "run_times": {"this_property": ["HSE06 single point with band energies (22 atoms, 36 k-points, bands at 4 k-points): 12 s on 16 vCPUs (Intel Xeon).", "r²SCAN+SOC single point with band energies (22 atoms, 48 k-points, with a search for the band edges over many further k-points): 5 s on 16 vCPUs (Intel Xeon).", "Together these used 4.5 vCPU-minutes.", "Of these, the runs added for a study of the band edges with spin–orbit coupling (methods run: r²SCAN+SOC) used 80 vCPU-seconds.", "A calculation may also rest on runs that weren't added for it."]}}